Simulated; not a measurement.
{"formula": "BaZrSi3O9", "space_group": "P-6c2", "property": "Bader charges", "method": {"name": "r²SCAN, with Bader's analysis of the density", "program": "our DFT code", "known_error": "In our tests on over 100 crystals, our DFT code's and VASP's mean charges of an element differed by 0.01 e in the median, and by about 0.3 e at most, in perchlorates, where our DFT code's match a calculation with all the electrons."}, "notes": ["Sites are numbered by element in the order of the structure's list, and are given only where an element's atoms differ by 0.05 e or more.", "A Bader charge is not an oxidation state: in a salt it's usually smaller, and in an alloy it also counts how the atoms share the space.", "Our own script averages the atoms' charges, and gives any maximum of the density on a bond between two like atoms of a non-metal or metalloid to those atoms.", "The remaining notes are on the crystal's structure and ground state.", "The gap in r²SCAN is typically 20 to 30% too narrow, by our tests."], "values": {"mean_charges_e": {"Ba": 1.71, "Zr": 2.78, "Si": 3.33, "O": -1.61}, "charges_of_unlike_sites_e": {"O1": -1.7, "O2": -1.57}, "mean_basin_volumes_Å3": {"Ba": 26.7, "Zr": 9.9, "Si": 2.8, "O": 16.8}}, "structure": {"cell": {"a": 6.785, "c": 10.059}, "sites": [["Ba", "2a", 0, 0, 0], ["Zr", "2c", "1/3", "2/3", 0], ["Si", "6k", 0.4436, 0.054, 0.25], ["O", "6k", 0.4213, 0.2842, 0.25], ["O", "12l", 0.0857, 0.4061, 0.117]], "relaxed_in": "r²SCAN", "starting_structure": "a calculated one from the Materials Project"}, "ground_state": {"method": "r²SCAN", "program": "our DFT code", "energy_above_hull_meV_per_atom": 0, "magnetic_order": "none"}, "notes_on_the_results": {"notes": ["The basins leave out 2% of the cell, where the density is under 0.001 electrons per bohr³."]}, "run_times": {"this_property": ["Our DFT code, r²SCAN single point with Bader charges (28 atoms, 144 k-points): 36 s on 4 vCPUs (AMD EPYC)."]}}